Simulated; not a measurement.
{"formula": "MgAs2", "space_group": "I4_122", "property": "surface energy and band edges", "of": {"face": "(2 1 1)", "terminations": ["As, with MgAs at 0.75 Å beneath it as cut", "Mg, with As at 0.19 Å beneath it as cut"]}, "method": {"name": "r²SCAN on a slab, with HSE06 for the band edges that are marked so", "program": "dft", "known_error": "We haven't tested such a face's values against measurement."}, "notes": ["The surface stress is rough: in our test on one face of a metal, it went from 0.8 to 1.9 N/m with the mesh and the thickness.", "The cut breaks 5.8 Mg–As (2.67 Å) and 1.9 As–As (2.46 Å) bonds per nm², for the two new faces together.", "The slab's two sides differ, so its energy and stress are their means, and any pair of numbers is in the order of the terminations.", "The slab is bare and stoichiometric. A learned potential (PET-OMat) chose its cut and starting positions, from which r²SCAN relaxed it, with its middle held. A reconstruction may have been missed.", "The remaining notes are on the crystal's structure and ground state.", "The gap in r²SCAN is typically 20 to 30% too narrow, by our tests."], "caution": "Some of these results are doubtful; see the notes after them.", "values": {"mean_surface_energy_J_per_m2": 0.67, "ionisation_energy_eV": null, "electron_affinity_eV": null, "mean_tensile_surface_stress_averaged_over_directions_N_per_m": 0.2, "outer_atoms_move_out_from_slab_middle_A": [{"As": 0.08}, {"Mg": -0.46}]}, "structure": {"cell": {"a": 7.945, "c": 4.602}, "sites": [["Mg", "4a", 0, 0, 0], ["As", "8f", 0.4432, 0.25, 0.125]], "relaxed_in": "r²SCAN", "starting_structure": "a calculated one from the Alexandria database", "slab": {"atoms": 42, "thickness_A": 19.7, "surface_cell": {"a": 6.07, "b": 8.9, "gamma": 107.1}}}, "ground_state": {"method": "r²SCAN", "program": "dft", "energy_above_hull_meV_per_atom": 46, "magnetic_order": "none"}, "notes_on_the_results": {"notes": ["Once relaxed, the slab seems to have an electric field inside, which tilts its levels from one face to the other. So its levels are unreliable, and aren't given as values.", "The slab has next to no gap, because its faces have states of their own or charge passes between them. Moments or a larger reconstruction could open a gap and lower the energy.", "Another cut of this face gives 0.71 J/m², as the mean of its two sides.", "The remaining notes are on the crystal's structure and ground state.", "Only estimates put some other structures of this formula higher, so one may still be lower. They rest on stored DFT results in the DFT code's r²SCAN+rVV10, shifted by a fit to the scale of the DFT code's r²SCAN. Only the shift depends on structures that a learned potential relaxed."]}, "run_times": {"this_property": ["The learned potential PET-OMat, first guess at the structure, which DFT may not use (6 atoms): 7 s on 4 vCPUs (AMD EPYC).", "The learned potential PET-OMat, screening and relaxations of candidate slabs, 3 runs (at most 128 atoms): from 57 s (1 face) to 7.5 min (13 faces) on 16 vCPUs (AMD EPYC), summing to 9.4 min.", "r²SCAN single point, 10 runs (cell with vacuum): from 19 s (30 atoms, 12 k-points) to 4.7 min (84 atoms, 36 k-points) on 16 vCPUs (AMD EPYC), summing to 14 min.", "r²SCAN single point, 11 runs: from 5 s (6 atoms, 108 k-points) to 4.9 min (12 atoms, 864 k-points) on 4 vCPUs, summing to 21 min.", "r²SCAN single point, 2 runs (cell with vacuum): 4 s (48 atoms, 12 k-points) and 10 s (84 atoms, 36 k-points) on one H100 GPU.", "r²SCAN relaxation in a fixed cell, 3 runs (6 k-points, cell with vacuum): from 75 s (30 atoms, 7 steps) to 2.8 min (36 atoms, 5 steps) on 4 vCPUs, summing to 6.6 min.", "r²SCAN single point, 4 runs: from 15 s (6 atoms, 240 k-points) to 2.3 min (30 atoms, 20 k-points, cell with vacuum) on 4 vCPUs, summing to 3.8 min.", "r²SCAN single point, 2 runs (cell with vacuum): 17 s (36 atoms, 12 k-points) and 2.0 min (48 atoms, 16 k-points) on 16 vCPUs (AMD EPYC).", "r²SCAN relaxation in a fixed cell, 5 runs (cell with vacuum): from 52 s (42 atoms, 12 k-points, 6 steps) to 3.9 min (84 atoms, 18 k-points, 6 steps) on 16 vCPUs (AMD EPYC), summing to 12 min.", "r²SCAN relaxation in a fixed cell, 2 runs (cell with vacuum): 1.8 min (48 atoms, 6 k-points, 4 steps) and 4.6 min (60 atoms, 3 k-points, 12 steps) on 4 vCPUs.", "r²SCAN single point with band energies, 4 runs (cell with vacuum): from 64 s (48 atoms, 12 k-points, bands at 20 k-points) to 6.7 min (84 atoms, 36 k-points, bands at 17 k-points) on 16 vCPUs (AMD EPYC), summing to 13 min.", "r²SCAN single point with band energies, 2 runs (6 atoms, bands at 1 k-point): 3 s (45 k-points) and 6 s (6×6×6 k-mesh) on 4 vCPUs (AMD EPYC).", "HSE06 single point with band energies (6 atoms, 6×6×6 k-mesh, bands at 2 k-points): 32 s on 16 vCPUs (AMD EPYC).", "HSE06 single point, 4 runs (cell with vacuum): from 55 s (36 atoms, 4 k-points) to 16 min (60 atoms, 8 k-points) on 16 vCPUs (AMD EPYC), summing to 23 min.", "Together these used 23 vCPU-hours and 14 s of an H100.", "These runs were for 4 cuts of its faces together."]}}